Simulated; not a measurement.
{"formula": "Rb2K2RuO4", "space_group": "C2/m", "property": "magnetic ground state among collinear orders", "method": {"name": "r²SCAN", "program": "dft", "known_error": "On insulators without a U in our tests, it told rightly whether a magnet has a net moment or is an antiferromagnet in 124 of 135, missed measured ordered moments by 0.4 μB on average, and gave an order to 9 of 22 that really have none. Its competing phases and elements may have used any of our builds. Put on one zero, their energies agreed within 0.13 meV per atom in nine of ten, but about one magnetic run in fifty ended in another state."}, "notes": ["The moments are spins alone, and a site's is that within a sphere whose radius is about 0.4 of its atom's shortest bond. That holds only a third to three quarters of a 4d or 5d ion's spin."], "caution": "Some of these results are doubtful; see the notes after them.", "structure": {"cell": {"a": 9.158, "b": 6.342, "c": 6.399, "beta": 103.88}, "sites": [["Rb", "4i", 0.1897, 0, 0.5837], ["K", "4i", 0.3721, 0, 0.121], ["Ru", "2a", 0, 0, 0], ["O", "8j", 0.0977, 0.2107, 0.1933]], "relaxed_in": "r²SCAN", "starting_structure": "a calculated one, made by putting other elements into a structure from the Materials Project or the Crystallography Open Database and relaxing it with the learned potential PET-OMat"}, "values": {"magnetic_order": "antiferromagnetic", "kind_of_order_is_decided_in_this_method": false, "net_moment_μB_per_formula_unit": 0.0, "site_moments_μB": {"Ru": [0.99, -0.99], "O": [0.13, -0.13]}, "list_of_orders": [{"order": "the ground state's order (spins opposed in half of the Ru–Ru pairs at 5.57 Å and all at 6.40 Å)", "energy_meV_per_magnetic_atom": -0.8}, {"order": "spins opposed in none of the Ru–Ru pairs at 5.57 Å and all at 6.40 Å", "energy_meV_per_magnetic_atom": -0.8}, {"order": "spins opposed in all of the Ru–Ru pairs at 5.57 Å and all at 6.40 Å", "energy_meV_per_magnetic_atom": -0.3}, {"order": "parallel spins", "energy_meV_per_magnetic_atom": 0}]}, "ground_state": {"method": "r²SCAN", "program": "dft", "energy_above_hull_meV_per_atom": 11}, "notes_on_the_results": {"notes": ["By their coarse meshes of k-points, the list's energies can be several meV off.", "The magnetic order is undecided, since the lowest states are too close to rank with confidence. One of them has a net moment of 2.0 μB per formula unit, and the values are for another. Spins are opposed in half of the Ru–Ru pairs at 5.57 Å and in all at 6.34 Å. The spins form alternating (1 1 −1) layers, 4.3 Å apart.", "This is the lowest state found from seven collinear starts. The list's distances and energies, per Ru, are from rougher runs with fewer k-points, on the structure relaxed from parallel spins. With the full k-points, and relaxed only where that promised a gain, this state lies 0.8 meV per Ru below parallel spins. Relaxing this order promised next to no gain, so its structure is the one to which the parallel start relaxed. The gap depends on the order: in r²SCAN and on the same k-points, another state, with a net moment of 2.0 μB per formula unit, has a gap that is 0.13 eV narrower. The list leaves out further states, from +0.2 up.", "Without a U, the gap in r²SCAN of a compound with moments on an open d shell can be several times too narrow.", "The ground state leaves out spin–orbit coupling, which is strong on Ru, and can change or remove the moments, and with them the order and any gap."]}}